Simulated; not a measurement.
{"formula": "TlU(AsO4)2", "space_group": "P-3m1", "property": "refractive index and optical absorption", "method": {"name": "r²SCAN+U by independent particles, moved to HSE06's gap, without excitons, local fields, phonons or spin–orbit coupling", "program": "dft", "known_error": "We have no test on magnets, and in our tests on 54 other crystals with direct gaps over 1.2 eV, it missed the refractive index measured below the gap by 3% on average."}, "notes": ["In a magnet one shift for all transitions is crude, and those within an ion's own shell, which colour many such crystals, are missing. With Tl and uranium, spin–orbit coupling could lower the edge by anything from almost nothing to about 1.2 eV, and no value from this spectrum is corrected for that. If p, d or f levels of Tl and uranium form a band edge, spin–orbit coupling mixes them, which can brighten a weak or forbidden transition, though not one that parity forbids. r²SCAN+U misplaces the f levels of uranium, so the transitions from or to them are unreliable.", "Spin–orbit coupling, which is left out, splits a partly filled f shell, and may change the gap and this spectrum markedly.", "The onsets share the error of HSE06's gap. We have no test on such magnets, and in our tests on four magnetic dioxides of actinides HSE06 missed the measured gap by 0.3 eV on average.", "The remaining notes are on the crystal's structure and ground state.", "The ground state's moments on uranium are the spins alone, without the orbital moments that spin–orbit coupling brings. The real moments on uranium, and their order, may be quite different, or they may vanish.", "In our tests on UO₂, CeO₂ and CeF₃, the gap in r²SCAN+U was about 1 to 3 eV too narrow (against the measured gaps in Chen and Kaltsoyannis, J. Phys. Chem. C 126, 11426, 2022; Lukens et al., Chemical Science, 2023; and Itoh et al., Journal of Luminescence, 2009).", "With spin–orbit coupling a gap in r²SCAN+U is usually too narrow, so it needn't be nearer the real one than the gap without.", "r²SCAN+U can choose the wrong magnetic order, or give one to a crystal that really has none."], "caution": "The crystal's structure or ground state is in some doubt; see the notes after the results.", "values": {"refractive_index_at_long_wavelengths": 1.82, "electronic_permittivity": 3.33, "refractive_index_at_589_nm": 1.87, "refractive_index_at_589_nm_by_polarisation": {"across c": 1.85, "along c": 1.91}, "birefringence_at_long_wavelengths": 0.061, "birefringence_at_589_nm": 0.064, "abbe_number": 26, "onset_of_direct_absorption_at_1_per_μm_eV": 3.91, "onset_above_band_gap_eV": 0.28, "onset_of_direct_absorption_at_10_per_μm_eV": 4.36, "direct_absorption_at_589_nm_per_μm": 0, "efficiency_of_an_ideal_solar_cell_0.5_μm_thick_by_direct_absorption_percent": 0.1}, "structure": {"cell": {"a": 5.658, "c": 7.915}, "sites": [["Tl", "1a", 0, 0, 0], ["U", "1b", 0, 0, 0.5], ["As", "2d", "1/3", "2/3", 0.2499], ["O", "2d", "1/3", "2/3", 0.0445], ["O", "6i", 0.174, 0.826, 0.3381]], "relaxed_in": "r²SCAN+U (U = 1 eV on uranium)", "starting_structure": "a calculated one from the Alexandria database"}, "ground_state": {"method": "r²SCAN+U", "program": "dft", "energy_above_hull_meV_per_atom": 37, "magnetic_order": "ferromagnetic", "kind_of_order_is_decided_in_this_method": false}, "notes_on_the_results": {"notes": ["Every transition is moved up by 1.27 eV, which makes the least direct gap 3.64 eV, as in HSE06. That is also its band gap, to within 0.02 eV.", "The transition across r²SCAN+U's least direct gap, at L, is forbidden or nearly so: its Kane energy 2|p|²/m is under 0.01 eV. The first transition at that point whose mean Kane energy is 1 eV or more lies 2.74 eV higher.", "The polarisations' onsets lie close together: their spread, from where one reaches 1 per μm to where all do, is 0.04 eV.", "Up to 11 eV, the mean ε₂, smoothed by 0.1 eV, has peaks of 1.7 at 5.0 eV, 1.7 at 5.6 eV, 3.6 at 6.9 eV and 3.8 at 8.7 eV.", "The remaining notes are on the crystal's structure and ground state.", "The magnetic order is undecided, since the lowest states are too close to rank with confidence.", "The gap depends on the order: in r²SCAN+U and on the same k-points, another state, with opposed spins and no net moment, has a gap that is 0.11 eV wider."]}, "run_times": {"this_property": ["HSE06 single point with band energies, 2 runs (12 atoms, 36 k-points, bands at 3 k-points, spin-polarised): 97 s to 1.7 min each on 16 vCPUs (Intel Xeon).", "PBEsol+U single point, 2 runs (12 atoms, 18 k-points, spin-polarised): 12 to 17 s each on 4 vCPUs (Intel Xeon).", "PBEsol+U search for the lowest filling of the orbitals (12 atoms, 18 k-points, spin-polarised, light settings): 2.0 min on 4 vCPUs (Intel Xeon).", "r²SCAN+U single point with independent-particle optics, 2 runs (12 atoms, 288 k-points, spin-polarised): 28 s (1 k-point for the optics, 32 empty bands) and 3.5 min (56 empty bands, k·p interpolation between the k-points) on 16 vCPUs (Intel Xeon).", "Together these used 2.1 vCPU-hours."]}}